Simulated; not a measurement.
{"formula": "InSe", "space_group": "C2/m", "property": "a calculation that gave no result", "of": {"calculation": "a search for hops corrected by DFT", "settings": {"ion": "Se", "by": "interstitial", "charge": 0, "directions": 1}}, "method": {"name": "a search for hops corrected by DFT, for the crystal as relaxed in r²SCAN+rVV10", "program": "UPET 0.3.1, and the DFT code"}, "notes": ["The remaining notes are on the crystal's structure and ground state.", "The gap in r²SCAN+rVV10 is typically 20 to 30% too narrow, by our tests."], "caution": "The crystal's structure or ground state is in some doubt; see the notes after the results.", "structure": {"cell": {"a": 11.752, "b": 4.106, "c": 4.711, "beta": 110.35}, "sites": [["In", "4i", 0.1131, 0, 0.4644], ["Se", "4i", 0.3424, 0, 0.8506]], "relaxed_in": "r²SCAN+rVV10", "starting_structure": "a calculated one from the Materials Project"}, "ground_state": {"method": "r²SCAN+rVV10", "program": "dft", "energy_above_hull_meV_per_atom": 14, "magnetic_order": "none"}, "notes_on_the_results": {"notes": ["No barrier is given for interstitial Se in a neutral cell, since DFT didn't settle the saddle in 10 steps from the learned potential's structure. The search ran in the learned potential PET-MAD, in a supercell of 48 atoms that repeats every 11.1 Å, with the crystal's lattice held. The supercell is neutral, but its interstitial may pass charge to the crystal's bands, and a real one may be charged. As the potential relaxes it in this supercell, without DFT, the interstitial can rest in several forms. Form A is at (0.49, 0.29, 0.35), with 2 In at 2.47 Å and 2 Se at 3.06 to 3.10 Å (1 atom of In has moved 1.0 Å). Form B, which is 0.47 eV higher, is a pair of Se atoms 2.32 Å apart that share one Se site. Form C, which is 0.74 eV higher, is at (0.13, 0.00, 0.13), with 2 In at 2.66 to 3.06 Å and 2 Se at 2.53 Å (1 atom of In has moved 1.0 Å). In r²SCAN+rVV10, form A is the lowest, and form B is 0.53 eV higher. Energies are counted from the interstitial's lowest form, and the potential's values, in the same supercell, are in brackets. Those values, all of the potential's other figures below and the lengths of the hops come from structures that the potential relaxed and DFT didn't. The interstitial's hops calculated in r²SCAN+rVV10 are one from form A to form A, of 1.72 Å along b, with its saddle at 0.32 eV (0.44); one from form A to form B, in which 2 atoms move together, by 1.53 and 1.00 Å, at 0.64 eV (0.66); one from form A to form B, in which 2 atoms move together, by 2.55 and 1.00 Å, at 0.82 eV (0.68). DFT's steps broke off before they had settled the saddle at 0.82 eV, so that energy is only the last step's, and is no result. The potential's own energies, on structures that it relaxed and DFT didn't, give 0.66 eV in this supercell. Taken as they stand, DFT's give a path along b at 0.64 eV. That figure comes from a run that broke down, so it is no result. For such a defect a potential can be much farther from DFT than for a simple ion in a salt. In the supercell the potential has 0.66 eV for the saddle that limits its own easiest path, and on the same structures, with no atom moved, a second potential, PET-OMat, has 0.48 eV.", "The remaining notes are on the crystal's structure and ground state.", "The crystal lies 14 meV per atom above another structure of this formula, one from the Materials Project in space group R3m."]}, "run_times": {"this_calculation": ["The learned potential PET-MAD, relaxations and nudged elastic bands for an interstitial's hops, then single points of the smaller cell in PET-OMat (49 atoms, at least 14 paths, minima and saddles relaxed again with 289 atoms): 52 min on 16 vCPUs (Intel Xeon).", "The learned potential PET-MAD, finite-difference Hessian to precondition DFT's steps, 5 runs (49 atoms): 37 to 45 s each on 4 vCPUs (AMD EPYC), summing to 3.5 min.", "r²SCAN+rVV10 single point, 19 runs (49 atoms, 1 k-point, spin-polarised): 11 to 22 s each on 16 vCPUs (AMD EPYC), summing to 5.4 min.", "Together these used 16 vCPU-hours."]}}